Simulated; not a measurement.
{"fragment": "TiHBr3", "formula": "TiHBr3", "face": "γ-TiAl(110)", "about": "Part of a network of reactions for the thermal atomic layer deposition of TiAl on itself. The slab was cut from the crystal at rev-vdW-DF2's lattice (a = 2.808, c = 4.064 Å), and is 8.4 Å thick, with its lowest 57% of atoms held and Al outermost. Its indices are those of the usual four-atom cell, whose a is √2 times that one. In rev-vdW-DF2 it had the lowest surface energy, by only 1 to 3%, of 8 endings of 5 low-index faces that aren't polar, each in its smallest cell, at chemical potentials midway between those of the film's equilibria with its two neighbouring solids. In rev-vdW-DF2's tests of this slab with Cl, CO and an adatom, a finer k-mesh than the energies' moved an energy of adsorption by up to 0.02 eV (1.3%), a wider cell (where the site was the same) by 0.02 eV (1.4%), and more held layers by 0.09 eV (6.0%), where the percentages are of those energies' mean size. The film is taken to be this form of the crystal, though it may grow in another, or be amorphous. The clean slab has no moment in rev-vdW-DF2, but r²SCAN+rVV10 has a magnetic state that is 5 meV an atom lower, which isn't used.", "method": "Plane-wave PAW DFT. rev-vdW-DF2 made the structures and vibrations, from starts that learned potentials proposed, and r²SCAN+rVV10, optB88-vdW and RPBE are single points on those structures. optB88-vdW is close kin to rev-vdW-DF2, so their agreement shows little, and RPBE has no dispersion, so it binds large fragments too weakly. A star marks what is adsorbed. Each fragment is alone in its cell on a clean face, where a film that grows is crowded and rough. Energies are electronic, with no zero-point energy unless they say so. The slab is Al48Ti36, with its lowest 48 atoms held, in a cell of 1.37 nm² by 25 Å, with a dipole correction. Its k-mesh is 2×2 shifted for structures and 3×3 for energies, which are extrapolated from a Gaussian smearing of 0.2 eV. Each energy had a search for lower electronic states. rev-vdW-DF2's also tested for a magnet, and the other methods have spin only where it found one. Free molecules and solids were relaxed in rev-vdW-DF2 too, in cells and meshes of their own, and each method has one cutoff for them and the slab. Atoms count as bonded within 1.22 times the sum of their covalent radii plus 0.1 Å, and hollows of different stacking aren't told apart. Wavenumbers are with the slab held still, so by the reduced mass the stretch of a bond to one of its atoms is too low, by up to about half where that atom is much the lighter.", "search": "The learned potential PET-MAD relaxed 112 starts, which were made by docking it at random sites. It then tried 64 changes to the lowest. Another learned potential relaxed 144 more starts. DFT relaxed 3 of the proposed structures.", "known_errors": ["Against 9 binding energies of H, O and small molecules on Ru, Rh and Ir, derived from measurements, the mean absolute error was 0.33 eV (29% of the mean size) in rev-vdW-DF2, 0.49 (43%) in r²SCAN+rVV10, 0.33 (29%) in optB88-vdW and 0.29 (25%) in RPBE. In rev-vdW-DF2, all of them were too strong. RPBE's error is mostly that of NH₃ and two alkanes, which it binds too weakly or not at all. In rev-vdW-DF2, 7 differences between them of over 0.2 eV (0.61 on average) were 25% off, and 100% had the right sign. So rev-vdW-DF2 missed our pass mark (0.2 eV and 25%, with differences under 50% off and 85% right in sign). Trends between faces are barely tested. No measured case had a halogen, a precursor or a large ligand, or was on Mo or a compound.", "In all 26 whole reactions that were checked against tabulated enthalpies (of metal halides, carbonyls and RuO₄), all four methods put the way from the gaseous precursor to the film too far uphill, by a mean 1.6 to 1.9 eV a molecule (47% to 57% of the mean size). Their spread doesn't show this error, and how it's shared among the steps is unknown.", "A random 75 early fragments were searched again, about three times as hard and from another seed. In rev-vdW-DF2 that found a state over 0.1 eV lower (3% of a mean formation energy) in 6 of them, by at most 0.8 eV. The larger ones among them had had about 50 to 65 starts on PET-MAD, where later ones have 112."], "first_starts_that_became_something_else_on_PET-MAD": {"TiHBr2* + Br*": 1}, "formation_energy_eV": {"reaction": "Ti(solid) + 3 HBr(g) → TiHBr3* + H2(g)", "rev-vdW-DF2": -6.09, "r²SCAN+rVV10": -6.52, "optB88-vdW": -6.33, "RPBE": -5.05, "range": "1.47 eV, 25% of their mean size (0.43 eV without RPBE)", "signs": "agree"}, "in_rev-vdW-DF2": {"bonded": "Ti to 4 Al and 1 Ti; Br to 1 Al (×3); H to 1 Al", "bonds_to_the_slab_Å": {"Ti1–Ti(s)": [2.74], "Ti1–Al(s)": [2.8, 2.9, 2.94, 2.96], "Br2–Al(s)": [2.54], "Br3–Al(s)": [2.62], "Br4–Al(s)": [2.5], "H5–Al(s)": [1.73]}, "own_bonds_Å": {"Ti1–Br2": 2.57, "Ti1–Br3": 2.54, "Ti1–Br4": 2.65, "Ti1–H5": 1.84}, "bader_charge_e": -1.58, "bader_charges_e": {"Ti1": 1.17, "Br2": -0.69, "Br3": -0.67, "Br4": -0.72, "H5": -0.67}, "work_function_eV": {"clean": 4.29, "with_it": 4.68}, "d_band_centre_of_the_bonded_atoms_when_clean_eV": 1.13, "largest_move_of_a_slab_atom_Å": 0.16, "poses_and_their_eV_above_it_on_the_structures_mesh": [["Ti to 4 Al and 1 Ti; Br to 1 Al (×3); H to 1 Al", 0.0], ["Ti to 4 Al and 1 Ti; Br to 1 Al (×3); H to 1 Al and 2 Ti", 0.12], ["Ti to 3 Al and 2 Ti; Br to 1 Al (×2); Br to 1 Al and 1 Ti; H to 1 Al", 0.45]], "structure_Å": "Ti1 0.00 0.00 1.53; Br2 1.79 -1.49 2.61; Br3 -1.37 1.88 2.54; Br4 -1.79 -1.64 2.60; H5 1.38 1.20 1.73; Ti(s) -0.08 -0.06 -1.21; Al(s) 2.05 -1.46 0.09; Al(s) -2.17 -1.44 0.14; Al(s) 1.99 1.37 0.12; Al(s) -2.16 1.38 0.08"}, "run_times": ["a search for a fragment's poses with the learned potential PET-MAD (89 atoms): 621 s on 16 vCPUs (Intel Xeon).", "relaxations with a learned potential, and not DFT (89 atoms): 20 s on one shared H100.", "rev-vdW-DF2 relaxation of a slab, 4 runs (84 to 89 atoms): 24 to 239 s each on 16 vCPUs (AMD EPYC, Intel Xeon).", "rev-vdW-DF2 single point on a slab, with a search for lower electronic states, 3 runs (84 to 89 atoms): 22 to 260 s each on 16 vCPUs (AMD EPYC).", "r²SCAN+rVV10 single point on a slab, with a search for lower electronic states, 2 runs (84 to 89 atoms): 85 to 126 s each on 16 vCPUs (AMD EPYC).", "optB88-vdW single point on a slab, with a search for lower electronic states, 2 runs (84 to 89 atoms): 35 to 45 s each on 16 vCPUs (AMD EPYC).", "RPBE single point on a slab, with a search for lower electronic states, 2 runs (84 to 89 atoms): 26 to 29 s each on 16 vCPUs (AMD EPYC).", "rev-vdW-DF2 force constants of an adsorbate by finite differences in the DFT code (89 atoms): 333 s on 16 vCPUs (AMD EPYC)."]}